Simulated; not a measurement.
{"formula": "BaNi2Rh", "space_group": "R-3m", "property": "magnetic ground state among collinear orders", "method": {"name": "r²SCAN", "program": "dft", "known_error": "On metals of V to Ni other than oxides and halides in our tests, it told rightly whether a magnet has a net moment or is an antiferromagnet in 82 of 96, made strong magnets' net moments 14% too large on average, and gave moments to 13 of 22 that have no magnetic order. Its competing phases and elements may have used any of our builds. Put on one zero, their energies agreed within 0.13 meV per atom in nine of ten, but about one magnetic run in fifty ended in another state."}, "notes": ["The moments are spins alone, and a site's is that within a sphere whose radius is about 0.4 of its atom's shortest bond.", "Plain r²SCAN's moments in the antiferromagnetic metals that we tested were about right where the measured ones are large, but 1 to 2 μB too high where those are about 2 μB or less. Plain r²SCAN also gives moments, small or large, to many metals that have no magnetic order."], "caution": "Some of these results are doubtful; see the notes after them.", "structure": {"cell": {"a": 4.2, "c": 16.181}, "sites": [["Ba", "3a", 0, 0, 0], ["Ni", "6c", 0, 0, 0.181], ["Rh", "3b", 0, 0, 0.5]], "relaxed_in": "r²SCAN", "starting_structure": "a calculated one from the Alexandria database"}, "values": {"magnetic_order": "antiferromagnetic", "kind_of_order_is_decided_in_this_method": false, "net_moment_μB_per_formula_unit": 0.0, "site_moments_μB": {"Ni": [0.3, -0.3], "Rh": [0.26, -0.26]}, "list_of_orders": [{"order": "the ground state's order (spins opposed in none of the Ni–Rh pairs at 2.44 Å, none of the Ni–Ni pairs at 2.47 Å and all of the Ni–Rh pairs at 5.16 Å)", "energy_meV_per_magnetic_atom": -1.0}, {"order": "parallel spins", "energy_meV_per_magnetic_atom": 0}, {"order": "spins opposed in 1/3 of the Ni–Rh pairs at 2.44 Å, 2/3 of the Ni–Ni pairs at 2.47 Å and none of the Ni–Rh pairs at 5.16 Å (0.1 μB on Rh)", "energy_meV_per_magnetic_atom": 4.5}]}, "ground_state": {"method": "r²SCAN", "program": "dft", "energy_above_hull_meV_per_atom": 45}, "notes_on_the_results": {"notes": ["By their coarse meshes of k-points, the list's energies can be several meV off.", "The magnetic order is undecided, since the lowest states are too close to rank with confidence. One of them has a net moment of 0.7 μB per formula unit, and the values are for another. Spins are parallel out to 4.87 Å, and opposed in all of the Ni–Rh pairs at 5.16 Å and in all of the Ni–Ni pairs at 5.49 Å. The spins form alternating (001) layers, 5.4 Å apart. DFT often gives a metal weak moments that the real one lacks, so this one's may not be real.", "This is the lowest state found from ten collinear starts. The list's distances and energies, per Ni or Rh atom, are from rougher runs with fewer k-points, on the structure relaxed from parallel spins. With the full k-points, and relaxed only where that promised a gain, this state lies 0.8 meV per Ni or Rh atom below parallel spins. Relaxing this order promised next to no gain, so its structure is the one to which the parallel start relaxed. The list leaves out further states, from +6.0 up."]}}